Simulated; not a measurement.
{"formula": "Hf3AgN", "space_group": "Cmcm", "property": "relaxed structure and formation energy", "method": {"name": "r²SCAN", "program": "dft", "known_error": "On compounds other than oxides and halides in our tests, it missed measured formation enthalpies by 0.06 eV per atom and volumes by 1.6% on average. Its competing phases and elements may have used any of our builds. Put on one zero, their energies agreed within 0.13 meV per atom in nine of ten, but about one magnetic run in fifty ended in another state."}, "notes": ["A learned potential took the relaxation's first steps, and DFT finished it. No distortion of lower symmetry was looked for, except any that an order of spins or orbitals brings, so the crystal may be unstable against one.", "The values with spin–orbit coupling rest on a further run, with no atom moved. All the others leave it out.", "The hull is built from a list of measured and predicted phases of these elements, in the same method. Most of those were relaxed by a learned potential and then loosely by DFT, which in a few left the potential's cell as it was.", "In our tests the cohesive energies of 22 transition metals missed by 0.4 eV per atom on average, and a compound carries its elements' errors in proportion.", "The states at the Fermi level are averaged over about 0.1 eV.", "A label such as Hf1 counts that element's sites, in the structure's order.", "The formation energy is relative to hcp Hf, fcc Ag and N₂ molecules.", "Our list of phases has no other structure of this formula, so none was compared."], "values": {"formation_energy_eV_per_atom": -0.847, "energy_above_hull_meV_per_atom": 13, "cohesive_energy_eV_per_atom": 6.2, "band_gap_eV": 0.0, "states_at_fermi_level_per_eV_per_atom": 0.6, "unenhanced_sommerfeld_coefficient_mJ_per_K2_per_mol_of_atoms": 1.42, "density_g_per_cm3": 12.9, "volume_Å3_per_atom": 16.93, "magnetic_order": "none", "formation_energy_with_spin_orbit_eV_per_atom": -0.848, "band_gap_with_spin_orbit_eV": 0.0, "states_at_fermi_level_with_spin_orbit_per_eV_per_atom": 0.6, "dimensions_of_bonding": 3, "is_polar": false, "nearest_neighbours_Å": {"Hf–N": 2.23, "Hf–Ag": 2.85}, "neighbours": {"Hf1": "2 N at 2.29 Å (155° apart), 3 Ag (2 at 2.88 and 1 at 3.38 Å) and 10 Hf (4 at 3.14, 4 at 3.26 and 2 at 3.30 Å)", "Hf2": "2 N at 2.23 Å (95° apart), 3 Ag (2 at 2.85 and 1 at 3.00 Å) and 10 Hf at 3.00 to 3.66 Å", "Ag": "9 Hf (8 at 2.85 to 3.00 and 1 at 3.38 Å) and 2 Ag at 3.30 Å", "N": "6 Hf (4 at 2.23 and 2 at 2.29 Å) [NHf₆ octahedron, angles 85 to 95°]"}, "lowest_mixture_of_other_formulas": [{"formula": "HfAg", "space_group": "P4/nmm", "share_of_atoms": 0.4, "formation_energy_eV_per_atom": -0.11, "structure_is_from": "the Materials Project"}, {"formula": "Hf3N2", "space_group": "R-3m", "share_of_atoms": 0.333, "formation_energy_eV_per_atom": -1.608, "structure_is_from": "the Materials Project"}, {"formula": "Hf3N", "space_group": "P6_322", "share_of_atoms": 0.267, "formation_energy_eV_per_atom": -1.051, "structure_is_from": "Alexandria"}], "energy_above_that_mixture_meV_per_atom": 13}, "structure": {"cell": {"a": 3.298, "b": 11.473, "c": 8.948}, "sites": [["Hf", "4c", 0, 0.0435, 0.25], ["Hf", "8f", 0, 0.3742, 0.0454], ["Ag", "4c", 0, 0.7489, 0.25], ["N", "4a", 0, 0, 0]], "relaxed_in": "r²SCAN", "before_relaxation": {"source": "a calculated one from the Open Quantum Materials Database", "space_group": "Cmcm", "cell": {"a": 3.302, "b": 11.531, "c": 8.968}, "sites": [["Hf", "4c", 0, 0.043, 0.25], ["Hf", "8f", 0, 0.375, 0.045], ["Ag", "4c", 0, 0.7491, 0.25], ["N", "4a", 0, 0, 0]]}}, "notes_on_the_results": {"notes": ["No lower state came from starting with parallel or opposed spins."]}, "run_times": {"relaxation_and_ground_state": ["The learned potential PET-MAD, first guess at the structure, which DFT may not use (10 atoms): 16 s on 4 vCPUs (AMD EPYC).", "r²SCAN single point, 10 runs (10 atoms): from 13 s (180 k-points, light settings) to 45 s (180 k-points, spin-polarised, light settings) on 4 vCPUs (AMD EPYC), summing to 4.5 min.", "r²SCAN single point, 3 runs (spin-polarised, light settings): from 20 s (20 atoms, 96 k-points) to 26 s (10 atoms, 180 k-points) on 16 vCPUs (AMD EPYC), summing to 69 s.", "r²SCAN relaxation (10 atoms, 288 k-points, 5 steps): 14 s on 16 vCPUs (AMD EPYC).", "r²SCAN single point with band energies (10 atoms, 288 k-points, bands at 238 k-points): 15 s on 16 vCPUs (AMD EPYC).", "r²SCAN single point with density of states (10 atoms, 108 k-points, 864-point k-mesh for the density of states): 12 s on 16 vCPUs (AMD EPYC).", "r²SCAN+SOC single point with density of states (10 atoms, 108 k-points, 864-point k-mesh for the density of states): 38 s on 16 vCPUs (AMD EPYC).", "Together these used 58 vCPU-minutes."]}}